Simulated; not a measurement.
{"formula": "La2MgPd3Sb4", "space_group": "P-4m2", "property": "plasma frequency and Fermi velocity", "method": {"name": "r²SCAN", "program": "The DFT code and BoltzTraP2 26.3.1", "known_error": "In our tests on 28 metals, its plasma frequencies missed the measured ones by 13% in the median and were mostly too high, most of all in the magnets Fe and FeSn, at 1.7 and 2.6 times the measured."}, "notes": ["BoltzTraP2 interpolated the bands from 3759 irreducible k-points. The sums over the Fermi surface are at 300 K, without spin–orbit coupling. The plasma frequency is Drude's, unscreened. All electrons are taken to have one mean free path λ, which isn't calculated. Correlations that make electrons heavier are left out."], "values": {"plasma_frequency_eV": 3.1, "rms_fermi_velocity_1e5_m_per_s": 5.46, "resistivity_times_mean_free_path_1e-16_ohm_m2": 33.0, "lowest_plasma_frequency_eV": 1.01, "highest_plasma_frequency_eV": 3.73, "resistivity_times_mean_free_path_along_best_axis_1e-16_ohm_m2": 23.1, "resistivity_times_mean_free_path_along_worst_axis_1e-16_ohm_m2": 227}, "structure": {"cell": {"a": 4.537, "c": 11.514}, "sites": [["La", "2g", 0, 0.5, 0.2549], ["Mg", "1a", 0, 0, 0], ["Pd", "1b", 0.5, 0.5, 0], ["Pd", "2g", 0, 0.5, 0.6295], ["Sb", "1c", 0.5, 0.5, 0.5], ["Sb", "1d", 0, 0, 0.5], ["Sb", "2g", 0, 0.5, 0.8569]], "relaxed_in": "r²SCAN", "starting_structure": "a calculated one from the Alexandria database"}, "ground_state": {"method": "r²SCAN", "program": "dft", "energy_above_hull_meV_per_atom": 75, "magnetic_order": "none"}, "notes_on_the_results": {"notes": ["The plasma frequency is 3.73 eV in the ab plane and 1.01 along c, with a root mean square of 3.10. On their own k-mesh, these sums have 0.29 states per eV and atom at the Fermi level.", "The resistivity times λ is 23.1 × 10⁻¹⁶ Ω m² in the ab plane and 227 along c, with a harmonic mean of 33.0."]}, "run_times": {"this_property": ["r²SCAN single point with band energies (10 atoms, 196 k-points, bands at 42 k-points): 23 s on 4 vCPUs (AMD EPYC).", "r²SCAN single point with band energies, 12 runs (10 atoms, 196 k-points): from 11 s (bands at 93 k-points) to 73 s (bands at 1,386 k-points) on 16 vCPUs, summing to 8.6 min.", "BoltzTraP2, band interpolation and Boltzmann transport, 5 runs (10 atoms, 6 bands): from 4 s (42 irreducible k-points) to 13 s (1,386 irreducible k-points) on 4 vCPUs (AMD EPYC), summing to 30 s.", "BoltzTraP2, band interpolation and Boltzmann transport (10 atoms, 6 bands, 3,759 irreducible k-points): 80 s on 32 vCPUs (AMD EPYC).", "Together these used 3.1 vCPU-hours."]}}